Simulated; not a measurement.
{"formula": "FePt2O6", "space_group": "P-31m", "property": "orbital make-up of the electronic states", "method": {"name": "r²SCAN, with Löwdin's projections of the states", "program": "our DFT code", "known_error": "In our tests on 61 crystals, our DFT code and VASP agreed within 0.05 eV on a centre and 1 point on a share nine times in ten, but another choice of orbitals often changes a share by 10 to 60% of itself, and typically moves a centre by 0.1 eV, or by 0.3 for an early metal's d and 0.7 for a metal's p."}, "notes": ["Our DFT code projects the states on free atoms' orbitals, made orthogonal by Löwdin's method, and our own script averages over energy, so counts and shares are approximate.", "A shell's centre is the mean energy of the middle 80% of its filled states, over all its element's atoms, and its marks are the means around their 10% and 90% points. Its count includes its share of the bonds, so a formally empty shell has one too.", "What a shell has below the lowest energy that is counted, as in the 2s bands of N, O and F, is left out, so its count can be short.", "Energies are from the Fermi level, and states are counted down to −12 eV. A shell may have gaps between its marks, so its centre is a mean and needn't be a level. Weight in a distant band can pull a mark far out, and the centre too.", "Densities of states are of both spins, and are converged to about 5%, except beside narrow peaks and in dips. Those at the Fermi level are averaged over about 0.1 eV, so beside a steep edge they take in its tail.", "The rest of the states lies in shells that aren't named, such as most elements' outer s, or in no orbital, as between the atoms. Most metals' empty p shells aren't projected on, so their neighbours' counts and shares take in part of that weight.", "These states are calculated without spin–orbit coupling, which would split Pt 5d.", "The remaining notes are on the crystal's structure and ground state.", "Without a U, r²SCAN can turn an insulating oxide or halide with moments into a metal.", "r²SCAN can give a metal moments that are too large, or that the real one lacks, and can choose the wrong order."], "caution": "The crystal's structure or ground state is in some doubt; see the notes after the results.", "values": {"filled_shells": {"Fe 3d": {"electrons_per_atom": 5.8, "centre_eV": -4.31, "lower_mark_eV": -6.8, "upper_mark_eV": -1.2}, "Pt 5d": {"electrons_per_atom": 7.5, "centre_eV": -4.28, "lower_mark_eV": -7.4, "upper_mark_eV": -0.7}, "O 2p": {"electrons_per_atom": 4.9, "centre_eV": -3.93, "lower_mark_eV": -7.2, "upper_mark_eV": -0.7}}, "states_at_the_fermi_level_per_eV_per_atom": 0.43, "mean_states_per_eV_per_atom_in_ranges_from_the_fermi_level": {"−1.5 to 0 eV": 0.76, "−0.3 to 0 eV": 0.72, "0 to 0.3 eV": 0.37, "0 to 1.5 eV": 0.21}, "shares_at_the_fermi_level_percent": {"O 2p": 61, "Pt 5d": 32, "Fe 3d": 4, "the rest": 2}, "states_at_the_fermi_level_per_eV_per_atom_of_its_element": {"Fe 3d": 0.15, "Pt 5d": 0.62, "O 2p": 0.39}}, "structure": {"cell": {"a": 5.107, "c": 4.249}, "sites": [["Fe", "1a", 0, 0, 0], ["Pt", "2d", "1/3", "2/3", 0.5], ["O", "6k", 0.34, 0, 0.251]], "relaxed_in": "r²SCAN", "starting_structure": "a calculated one from the Alexandria database"}, "ground_state": {"method": "r²SCAN", "program": "our DFT code", "energy_above_hull_meV_per_atom": 101, "magnetic_order": "ferrimagnetic"}, "notes_on_the_results": {"notes": ["Within 1.5 eV of the Fermi level the density of states, per eV and atom and averaged over about 0.1 eV, is highest (0.95) at −0.65 eV. It stays above half of that from −1.53 to −0.08 eV, which reaches beyond those 1.5 eV. Unaveraged, it is under 0.002, as in a gap or a very light band, from about +0.22 to +1.12 eV.", "The remaining notes are on the crystal's structure and ground state.", "The Fe ions lie on a symmetry axis and, by a rough count from the net moment, may have their d level partly filled. Uniform strains that split it led to no clearly lower state, but no run started from a Jahn–Teller distortion that alternates from ion to ion. So r²SCAN could have missed a gap that needs such a distortion, or an order of the orbitals or charges.", "Spin–orbit coupling takes the ground state's density of states at the Fermi level from 0.43 to 0.65 per eV per atom. So large a change may come from a sharp peak, and is then unreliable."]}, "run_times": {"this_property": ["Our DFT code, r²SCAN single point with density of states (18 atoms, 320 k-points, 1,800-point k-mesh for the density of states, spin-polarised): 58 s on 16 vCPUs (AMD EPYC)."]}}